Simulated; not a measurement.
{"formula": "C24H36F3NO2", "space_group": "P1", "property": "band gap", "method": {"name": "HSE06, without phonons or spin–orbit coupling, but for the values that name the coupling", "program": "dft", "known_error": "In our tests on crystals of molecules or rare-gas atoms, HSE06's gap was 2 to 4.6 eV narrower than our G₀W₀'s and 3.8 narrower than one measured band gap, though 0.3 above one edge of absorption."}, "notes": ["Coordinates of k are in the reciprocal axes of the conventional cell."], "structure": {"cell": {"a": 8.023, "b": 8.79, "c": 9.253, "alpha": 69.87, "beta": 73.8, "gamma": 62.84}, "sites": [["C", "1a", 0, 0, 0], ["C", "1a", 0.0026, 0.1772, 0.1464], ["C", "1a", 0.0646, 0.1174, 0.0113], ["C", "1a", 0.1632, 0.2491, 0.6126], ["C", "1a", 0.1774, 0.5338, 0.4], ["C", "1a", 0.1917, 0.1601, 0.4862], ["C", "1a", 0.2067, 0.1768, 0.8883], ["C", "1a", 0.2422, 0.395, 0.5504], ["C", "1a", 0.2495, 0.6786, 0.3637], ["C", "1a", 0.3532, 0.5504, 0.9191], ["C", "1a", 0.4451, 0.6782, 0.8154], ["C", "1a", 0.4588, 0.3153, 0.5242], ["C", "1a", 0.4642, 0.0459, 0.6979], ["C", "1a", 0.4649, 0.6048, 0.3492], ["C", "1a", 0.4934, 0.3737, 1.0008], ["C", "1a", 0.5004, 0.7562, 0.9096], ["C", "1a", 0.5348, 0.4543, 0.4911], ["C", "1a", 0.5341, 0.7474, 0.3269], ["C", "1a", 0.5875, 0.8904, 0.8172], ["C", "1a", 0.7869, 0.7983, 0.7311], ["C", "1a", 0.8149, 0.004, 0.2547], ["C", "1a", 0.8757, 0.9438, 0.121], ["C", "1a", 0.8799, 0.1202, 0.2678], ["C", "1a", 0.9506, 0.3265, 0.6682], ["H", "1a", 0.0232, 0.5926, 0.4091], ["H", "1a", 0.049, 0.952, 0.896], ["H", "1a", 0.0536, 0.268, 0.1562], ["H", "1a", 0.0917, 0.251, 0.4045], ["H", "1a", 0.1528, 0.3211, 0.8614], ["H", "1a", 0.1618, 0.0416, 0.5382], ["H", "1a", 0.1859, 0.7478, 0.457], ["H", "1a", 0.1962, 0.4658, 0.6413], ["H", "1a", 0.2028, 0.7779, 0.2568], ["H", "1a", 0.2326, 0.4705, 0.3032], ["H", "1a", 0.2399, 0.6139, 1.0046], ["H", "1a", 0.2842, 0.5269, 0.8471], ["H", "1a", 0.3326, 0.1241, 0.4179], ["H", "1a", 0.3327, 0.1289, 0.9414], ["H", "1a", 0.3461, 0.7862, 0.7388], ["H", "1a", 0.3744, 0.824, 0.9838], ["H", "1a", 0.4246, 0.2839, 0.0712], ["H", "1a", 0.4902, -0.0015, 0.5954], ["H", "1a", 0.4775, 0.8024, 0.4286], ["H", "1a", 0.4902, 0.8552, 0.2238], ["H", "1a", 0.5089, 0.2564, 0.4243], ["H", "1a", 0.4896, 0.5065, 0.5938], ["H", "1a", 0.5252, 0.5498, 0.247], ["H", "1a", 0.5637, 0.3877, 0.0781], ["H", "1a", 0.5693, 0.6083, 0.7408], ["H", "1a", 0.6049, 0.3088, 0.9156], ["H", "1a", 0.6003, 0.6518, 0.9869], ["H", "1a", 0.6479, 0.0524, 0.8703], ["H", "1a", 0.6895, 0.3929, 0.4746], ["H", "1a", 0.6887, 0.6928, 0.3147], ["H", "1a", 0.7196, 0.9584, 0.3491], ["H", "1a", 0.8262, 0.8534, 0.1095], ["H", "1a", 0.8371, 0.1639, 0.3736], ["H", "1a", 0.8796, 0.4333, 0.5744], ["H", "1a", 0.8939, 0.2257, 0.6996], ["H", "1a", 0.9144, 0.3808, 0.7676], ["O", "1a", 0.5374, 0.1787, 0.6558], ["O", "1a", 0.6205, 0.949, 0.927], ["N", "1a", 0.2627, 0.1137, 0.7472], ["F", "1a", 0.7823, 0.7523, 0.608], ["F", "1a", 0.8867, 0.9, 0.6778], ["F", "1a", 0.8908, 0.6493, 0.8275]], "relaxed_in": "r²SCAN+rVV10", "starting_structure": "a measured one from the Crystallography Open Database"}, "values": {"band_gap_eV": 5.34, "gap_type": "indirect", "valence_top_at": "zone-boundary point k = (0, 0.5, 0.5)", "conduction_bottom_at": "zone-boundary point k = (0.5, 0.5, 0.5)", "least_direct_gap_eV": 5.38, "least_direct_gap_at": "zone-boundary point k = (0.5, 0.5, 0.5)", "band_gap_with_spin_orbit_eV": 5.34}, "ground_state": {"method": "r²SCAN+rVV10", "program": "dft", "energy_above_hull_meV_per_atom": 149, "band_gap_eV": 4.26, "magnetic_order": "none"}, "notes_on_the_results": {"notes": ["Spin–orbit coupling doesn't change the gap in r²SCAN on this structure, and so is taken not to change HSE06's.", "The remaining notes are on the crystal's structure and ground state.", "Its volume ends 9% smaller than in the measured structure from which it began. The calculation leaves out thermal and zero-point expansion."]}, "run_times": {"this_property": ["HSE06 single point with band energies (66 atoms, 12 k-points, bands at 6 k-points): 39 s on 16 vCPUs (AMD EPYC).", "r²SCAN single point, 2 runs (66 atoms): 18 s (3×3×3 k-mesh) and 29 s (80 k-points) on 16 vCPUs.", "r²SCAN single point with band energies, 3 runs (66 atoms, 3×3×3 k-mesh): from 28 s (bands at 30 k-points) to 59 s (bands at 97 k-points) on 16 vCPUs (AMD EPYC), summing to 2.1 min.", "r²SCAN+SOC single point with band energies (66 atoms, 3×3×3 k-mesh, with a search for the band edges over many further k-points): 2.3 min on 16 vCPUs (AMD EPYC).", "Together these used 93 vCPU-minutes.", "Of these, the runs added for a study of the band edges with spin–orbit coupling (methods run: r²SCAN, r²SCAN+SOC) used 82 vCPU-minutes.", "A calculation may also rest on runs that weren't added for it."]}}